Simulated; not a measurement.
{"formula": "Rb3Mn2GeBr9", "space_group": "P-3m1", "property": "band gap", "method": {"name": "HSE06, without phonons or spin–orbit coupling", "program": "dft", "known_error": "We have no test on such magnets, and in our tests on 44 magnetic insulators of 3d metals HSE06 missed the measured gap by 0.7 eV on average."}, "notes": ["Excitations within a partly filled d shell can absorb light far below this gap.", "The remaining notes are on the crystal's structure and ground state.", "r²SCAN+U+rVV10 can choose the wrong magnetic order, or give one to a crystal that really has none."], "caution": "The crystal's structure or ground state is in some doubt; see the notes after the results.", "values": {"band_gap_eV": 3.04, "gap_type": "indirect", "valence_top_at": "K", "conduction_bottom_at": "A", "least_direct_gap_eV": 3.55, "least_direct_gap_at": "H", "sizes_of_the_largest_moments_within_atomic_spheres_μB": {"Mn": 4.51}}, "structure": {"cell": {"a": 7.603, "c": 9.314}, "sites": [["Rb", "1a", 0, 0, 0], ["Rb", "2d", "1/3", "2/3", 0.3333], ["Mn", "2d", "1/3", "2/3", 0.8373], ["Ge", "1b", 0, 0, 0.5], ["Br", "3e", 0.5, 0, 0], ["Br", "6i", 0.1695, 0.8305, 0.6706]], "relaxed_in": "r²SCAN+U+rVV10 (U = 1.7 eV on Mn)", "starting_structure": "a calculated one from the Alexandria database"}, "ground_state": {"method": "r²SCAN+U+rVV10", "program": "dft", "energy_above_hull_meV_per_atom": 31, "band_gap_eV": 2.56, "magnetic_order": "antiferromagnetic"}, "notes_on_the_results": {"notes": ["The remaining notes are on the crystal's structure and ground state.", "In rougher runs, whose k-points may differ, another magnetic order lies only 1.9 meV per Mn above the one that is given, and has a gap in r²SCAN+U+rVV10 that is about 0.4 eV narrower."]}, "run_times": {"this_property": ["HSE06 single point with band energies (15 atoms, 18 k-points, bands at 3 k-points, spin-polarised): 1.7 min on 16 vCPUs (Intel Xeon).", "PBEsol+U single point (15 atoms, 9 k-points, spin-polarised): 13 s on 4 vCPUs (Intel Xeon).", "HSE06 single point (15 atoms, 18 k-points, spin-polarised): 35 s on 16 vCPUs (Intel Xeon).", "Together these used 37 vCPU-minutes."]}}